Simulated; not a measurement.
{"subject": "A step of wet etching: the Ge–Ge bond of Ge(OH)F₂–GeH₃, attacked in water by HF, with 3 further water molecules", "context": "The cluster is a free molecule that stands for one site of germanium, with no lattice to hold it. The etchant is met in dilute HF. Clusters and etchants are crossed systematically, so this needn't be a workable etch, and one step's rate isn't a film's etch rate.", "cluster_smiles": "[OH][Ge:1]([F])([F])[GeH3:2]", "etchant_smiles": "[FH:3]", "numbered_atoms": "1 is the centre, 2 leaves it, and 3 or an atom like it attacks. Protons on N, O, S and halogens are free to move, so the names are of the starting forms.", "total_charge": 0, "method": {"search": "A learned potential (OrbMol-v2), with a correction for the solvent that we fitted to DFT, searched at random for the complexes, intermediates and saddles, with protons passing directly or by way of the other molecules. It kept only paths on which the named etchant breaks the named bond, though a water may bind the centre too, and which leave the cluster's other bonds whole. So an attack by another of the molecules, on another bond or on a capping group may be faster. Most of that search ran on a quicker network that we taught to copy the potential, which then refined the lowest. All structures are closed shells, so no path by way of radicals, or of the solid's own electrons and holes, was searched.", "structures_and_vibrations": "B3LYP-D4 in PySCF, in a C-PCM continuum of water with SMD's radii (but at least 2 Å for metals), then converged the lowest candidates, followed each saddle downhill to both its ends by relaxations in short steps, and gave the vibrations, by differences of its forces. Its basis is def2-SVP on H to F, and def2-TZVP on heavier atoms without the main groups' f functions, with diffuse functions on N, chalcogens and halogens. Every structure, vibration and energy here is from DFT or beyond. ", "energies": "Final energies are single points by PySCF, in the def2-TZVPD basis with density fitting, in SMD's continuum of water at 25 °C, with SMD18's radii for Br and I and at least 2 Å for each metal. Elements past Kr have def2's scalar-relativistic core potentials, and there is no other relativity, no spin–orbit coupling and no counterpoise correction. The second continuum is C-PCM, with 1.2 times the van der Waals radii (1.32 Å for H, and at least 2.4 Å for metals) and no surface tensions. The values in a vacuum are on the same structures. There most ions with two or more negative charges don't bind their last electrons, which only the basis holds in. CCSD(T) is a composite estimate of its basis limit in a vacuum, with ωB97M-V's solvation energy added: Hartree–Fock in quadruple zeta, MP2's correlation extrapolated from triple and quadruple zeta (both by PySCF), and Psi4's DLPNO-CCSD(T) less its local MP2 in triple zeta, with its normal cut-offs, but for a tight one on pairs and looser ones on triples. The bases are jun-cc-pV(n+d)Z for H, B to F and Al to Cl, cc-pwCVnZ for the d block, and aug-cc-pwCVnZ less its highest diffuse shell for the heavier p block, with core potentials from Cu on. The d block's outer cores and the heavier p block's d shells are correlated, and other cores are frozen. On 14 small reactions of ours, the local approximation was 0.014 eV (0.6% of their mean size) from canonical CCSD(T) on average, and at most 0.04 eV (3%), and bound every complex a little too weakly.", "charges_and_bond_orders": "Charges, Wiberg's bond orders (both in intrinsic atomic orbitals) and frontier levels are ωB97M-V's in SMD. Atoms are numbered by their lines in that point's own structure, and angles are in degrees.", "free_energies": "A free energy adds to each method's energy the zero-point and thermal terms of a rigid rotor and harmonic oscillator, with Grimme's free-rotor entropy for soft modes, at 1 mol/L. Each state is the lowest arrangement that was found for it, with no symmetry number or entropy of conformers, so values are for one bond. Changes of conformer and of hydrogen bonds, the moves of protons away from an intermediate's centre or within the reactants' and products' complexes, and a metal's uptake of water are all taken to be fast.", "barriers_and_rates": "The barrier is the largest rise in free energy along the path, from the separate reactants, their complex, or any intermediate that is reached before that rise's top. B3LYP-D4, with estimated thermal terms, judges which minima off the path are so reached. But where such a minimum seemed deep enough to raise the barrier, and its way in lay within about 30 kJ/mol of that top, ωB97M-V at 25 °C settles it for all methods. Every method's barrier is along the path that is lowest by ωB97M-V, which needn't be its own lowest. Rates are Eyring's, with no tunnelling or recrossing. The continuum is that of pure water at 25 °C at every temperature, which is a rough stand-in for a hot or concentrated bath, and its own entropy is counted in the energy. Bringing molecules together costs a gas's entropy here, so a barrier from the separate reactants probably grows too fast with temperature, by roughly 15 kJ/mol in 100 K, and these rates give no reliable activation energy."}, "known_errors": "These calculations missed their check against measurements, in every method. On 31 measured rates of molecules in water, ωB97M-V's barriers are 13 kJ/mol (17%) off on average, which is over a hundredfold in rate. It orders 49 of 53 clearly different pairs of molecules' rates rightly, but its differences are about as far off as the measured ones are large. Against 19 etch rates of Si, Ge and their compounds, each taken as one site's barrier, it's 27 kJ/mol (30%) off, and orders only 16 of 21 clear pairs rightly, so it doesn't predict selectivities. Its 22 activation energies are 30 kJ/mol (51%) too low on average. No molecule tested an oxidation, fluoride's attack on Si, or any bond of Si or Ge but Si–O, and nothing tested HfO₂, ZrO₂, a low-k film or any III–V compound but AlN. For bonds of Ge, ωB97M-V rightly makes SiGe slower than Si in TMAH, but with a barrier 40 kJ/mol (46%) too high. That of Ge in H₂O₂ is 57 (83%) too high, which wrongly makes it slower than Si there, though it really etches far faster. In our own tests, three new searches in place of the one, with an earlier and less thorough way of following them up, moved 102 barriers by 4 kJ/mol (6%) on average, 13 of them by over 10, and by at most 26. Converging and vibrating the structures again in a triple-zeta basis on every atom moved 21 smaller cases' barriers by 1.2 kJ/mol (1.4%) on average, and by at most 4. The forces leave out the grid's response. Adding it, on a finer grid, moved 34 structures' free energies by 0.3 kJ/mol on average (0.4% of a typical barrier), and by at most 3.", "separate_reactants": {"about": "The zero of every level is the cluster alone at 1 mol/L, and the etchant together with its waters at 1 mol/L, each in the continuum.", "cluster": {"centre": "Ge2", "centre's_charge": 1.45, "centre's_neighbours": [{"atoms": "Ge2–Ge5", "group": "GeH₃, which leaves", "length_ang": 2.448, "bond_order": 0.9, "charge": 0.33}, {"atoms": "Ge2–O1", "group": "OH", "length_ang": 1.783, "bond_order": 0.8, "charge": -0.87, "hydrogen_bonds_accepted": 0, "angle_from_the_leaving_atom": 124}, {"atoms": "Ge2–F3", "group": "F", "length_ang": 1.78, "bond_order": 0.62, "charge": -0.59, "hydrogen_bonds_accepted": 0, "angle_from_the_leaving_atom": 114}, {"atoms": "Ge2–F4", "group": "F", "length_ang": 1.786, "bond_order": 0.61, "charge": -0.59, "hydrogen_bonds_accepted": 0, "angle_from_the_leaving_atom": 114}], "highest_filled_eV": -10.758, "lowest_empty_eV": 0.664}, "etchant_with_its_waters": {"molecules": "HF + 3 H₂O", "highest_filled_eV": -11.694}}, "mechanism": "associative: the centre takes a new group, and the bond breaks afterwards", "lowest_path_found": [{"point": "the reactants' complex", "molecules": "Ge₂H₄OF₂ + HF + 3 H₂O", "free_energy_at_25_C_kJ_per_mol": {"ωB97M-V": 23.9, "PBE0-D3(BJ)": 20.0, "r²SCAN-D4": 18.2, "LC-ωPBE-D3(BJ)": 24.4, "ωB97M-V in C-PCM": 26.1}, "energy_without_thermal_terms_by_ωB97M-V_kJ_per_mol": -30.3, "centre": "Ge2", "centre's_charge": 1.44, "centre's_neighbours": [{"atoms": "Ge2–Ge5", "group": "GeH₃, which leaves", "length_ang": 2.449, "bond_order": 0.9, "charge": 0.33}, {"atoms": "Ge2–O1", "group": "OH", "length_ang": 1.777, "bond_order": 0.81, "charge": -0.85, "hydrogen_bonds_accepted": 1, "angle_from_the_leaving_atom": 121}, {"atoms": "Ge2–F3", "group": "F", "length_ang": 1.799, "bond_order": 0.59, "charge": -0.57, "hydrogen_bonds_accepted": 1, "angle_from_the_leaving_atom": 113}, {"atoms": "Ge2–F4", "group": "F", "length_ang": 1.777, "bond_order": 0.63, "charge": -0.58, "hydrogen_bonds_accepted": 0, "angle_from_the_leaving_atom": 117}], "imaginary_modes_counted_as_real_per_cm": ["4i"]}, {"point": "saddle 1", "what": "Between the two ends of its descents, Ge2–F6 forms and H15 moves from F6 to O9.", "unstable_mode_per_cm": "154i", "that_mode_mostly_changes": ["Ge2–F6", "F6–H15", "O9–H15"], "free_energy_at_25_C_kJ_per_mol": {"ωB97M-V": 27.2, "PBE0-D3(BJ)": 28.5, "r²SCAN-D4": 19.7, "LC-ωPBE-D3(BJ)": 28.9, "ωB97M-V in C-PCM": 22.1}, "energy_without_thermal_terms_by_ωB97M-V_kJ_per_mol": -25.7, "centre": "Ge2", "centre's_charge": 1.42, "centre's_neighbours": [{"atoms": "Ge2–Ge5", "group": "GeH₃, which leaves", "length_ang": 2.439, "bond_order": 0.9, "charge": 0.33}, {"atoms": "Ge2–O1", "group": "OH", "length_ang": 1.799, "bond_order": 0.75, "charge": -0.83, "hydrogen_bonds_accepted": 1, "angle_from_the_leaving_atom": 128}, {"atoms": "Ge2–F3", "group": "F", "length_ang": 1.809, "bond_order": 0.57, "charge": -0.62, "hydrogen_bonds_accepted": 0, "angle_from_the_leaving_atom": 108}, {"atoms": "Ge2–F4", "group": "F", "length_ang": 1.786, "bond_order": 0.6, "charge": -0.59, "hydrogen_bonds_accepted": 0, "angle_from_the_leaving_atom": 118}, {"atoms": "Ge2–F6", "group": "F", "length_ang": 2.378, "bond_order": 0.16, "charge": -0.6, "hydrogen_bonds_accepted": 1, "angle_from_the_leaving_atom": 81}], "other_changing_bonds": [{"atoms": "F6–H15", "length_ang": 1.163, "bond_order": 0.39}, {"atoms": "O9–H15", "length_ang": 1.184, "bond_order": 0.44}]}, {"point": "intermediate 1", "what": "an adduct", "molecules": "Ge₂H₄OF₃⁻ + H₃O⁺ + 2 H₂O", "free_energy_at_25_C_kJ_per_mol": {"ωB97M-V": 26.1, "PBE0-D3(BJ)": 27.1, "r²SCAN-D4": 15.2, "LC-ωPBE-D3(BJ)": 29.4, "ωB97M-V in C-PCM": 25.3}, "energy_without_thermal_terms_by_ωB97M-V_kJ_per_mol": -43.0, "centre": "Ge2", "centre's_charge": 1.44, "centre's_neighbours": [{"atoms": "Ge2–Ge5", "group": "GeH₃, which leaves", "length_ang": 2.437, "bond_order": 0.91, "charge": 0.29}, {"atoms": "Ge2–O1", "group": "OH", "length_ang": 1.831, "bond_order": 0.69, "charge": -0.81, "hydrogen_bonds_accepted": 1, "angle_from_the_leaving_atom": 129}, {"atoms": "Ge2–F3", "group": "F", "length_ang": 1.921, "bond_order": 0.43, "charge": -0.63, "hydrogen_bonds_accepted": 1, "angle_from_the_leaving_atom": 92}, {"atoms": "Ge2–F4", "group": "F", "length_ang": 1.816, "bond_order": 0.56, "charge": -0.57, "hydrogen_bonds_accepted": 1, "angle_from_the_leaving_atom": 122}, {"atoms": "Ge2–F6", "group": "F", "length_ang": 1.881, "bond_order": 0.47, "charge": -0.66, "hydrogen_bonds_accepted": 0, "angle_from_the_leaving_atom": 97}]}, {"point": "saddle 2", "what": "Between the two ends of its descents, Ge2–Ge5 breaks and H17 moves from O8 to Ge5.", "unstable_mode_per_cm": "1032i", "that_mode_mostly_changes": ["O8–H17", "Ge5–H17"], "free_energy_at_25_C_kJ_per_mol": {"ωB97M-V": 199.2, "PBE0-D3(BJ)": 195.6, "r²SCAN-D4": 172.5, "LC-ωPBE-D3(BJ)": 202.3, "ωB97M-V in C-PCM": 201.5}, "energy_without_thermal_terms_by_ωB97M-V_kJ_per_mol": 145.1, "centre": "Ge2", "centre's_charge": 1.63, "centre's_neighbours": [{"atoms": "Ge2–Ge5", "group": "GeH₄, which leaves", "length_ang": 2.742, "bond_order": 0.37, "charge": 0.5}, {"atoms": "Ge2–O1", "group": "OH", "length_ang": 1.787, "bond_order": 0.75, "charge": -0.83, "hydrogen_bonds_accepted": 1, "angle_from_the_leaving_atom": 144}, {"atoms": "Ge2–F3", "group": "F", "length_ang": 1.776, "bond_order": 0.61, "charge": -0.57, "hydrogen_bonds_accepted": 0, "angle_from_the_leaving_atom": 104}, {"atoms": "Ge2–F4", "group": "F", "length_ang": 1.824, "bond_order": 0.52, "charge": -0.62, "hydrogen_bonds_accepted": 0, "angle_from_the_leaving_atom": 84}, {"atoms": "Ge2–F6", "group": "F", "length_ang": 1.857, "bond_order": 0.48, "charge": -0.6, "hydrogen_bonds_accepted": 1, "angle_from_the_leaving_atom": 89}], "other_changing_bonds": [{"atoms": "Ge5–H17", "length_ang": 1.83, "bond_order": 0.41}, {"atoms": "O8–H17", "length_ang": 1.53, "bond_order": 0.16}]}, {"point": "the products' complex", "molecules": "GeH₂O₂F₃⁻ + GeH₄ + H₃O⁺ + H₂O", "free_energy_at_25_C_kJ_per_mol": {"ωB97M-V": 26.3, "PBE0-D3(BJ)": 36.6, "r²SCAN-D4": 15.6, "LC-ωPBE-D3(BJ)": 24.5, "ωB97M-V in C-PCM": 34.5}, "energy_without_thermal_terms_by_ωB97M-V_kJ_per_mol": -33.7, "centre": "Ge2", "centre's_charge": 1.87, "centre's_neighbours": [{"atoms": "Ge2–Ge5", "group": "GeH₄, which leaves", "length_ang": 4.469, "bond_order": 0, "charge": 0.39}, {"atoms": "Ge2–O1", "group": "OH", "length_ang": 1.813, "bond_order": 0.68, "charge": -0.81, "hydrogen_bonds_accepted": 1}, {"atoms": "Ge2–F3", "group": "F", "length_ang": 1.834, "bond_order": 0.52, "charge": -0.63, "hydrogen_bonds_accepted": 0}, {"atoms": "Ge2–F4", "group": "F", "length_ang": 1.818, "bond_order": 0.53, "charge": -0.63, "hydrogen_bonds_accepted": 0}, {"atoms": "Ge2–F6", "group": "F", "length_ang": 1.778, "bond_order": 0.61, "charge": -0.58, "hydrogen_bonds_accepted": 0}, {"atoms": "Ge2–O7", "group": "OH", "length_ang": 1.799, "bond_order": 0.71, "charge": -0.84, "hydrogen_bonds_accepted": 1}]}], "barrier": {"at_25_C_kJ_per_mol": {"ωB97M-V": 199.2, "PBE0-D3(BJ)": 195.6, "r²SCAN-D4": 172.5, "LC-ωPBE-D3(BJ)": 202.3, "ωB97M-V in C-PCM": 201.5}, "range_over_the_methods_kJ_per_mol": 29.8, "that_range_as_percent_of_ωB97M-V's_barrier": 15, "by_ωB97M-V_it_runs": "from the separate reactants to saddle 2", "its_parts_by_ωB97M-V_kJ_per_mol": {"energy_in_a_vacuum": 124.4, "the_continuum": 20.7, "zero_point_energy": 0.0, "thermal_enthalpy": -0.7, "minus_T_times_entropy": 54.8}, "the_same_rise_by_the_structures'_B3LYP-D4_kJ_per_mol": 208.8}, "rates": [{"celsius": 25, "barrier_by_ωB97M-V_kJ_per_mol": 199.2, "log10_of_the_rate_per_second_with_1_mol_per_L_of_etchant": {"ωB97M-V": -22.1, "PBE0-D3(BJ)": -21.5, "r²SCAN-D4": -17.4, "LC-ωPBE-D3(BJ)": -22.7, "ωB97M-V in C-PCM": -22.5}, "log10_of_the_dilute_rate_constant_from_the_separate_reactants_by_ωB97M-V_L_per_mol_s": -22.1}, {"celsius": 80, "barrier_by_ωB97M-V_kJ_per_mol": 209.4, "log10_of_the_rate_per_second_with_1_mol_per_L_of_etchant": {"ωB97M-V": -18.1, "PBE0-D3(BJ)": -17.6, "r²SCAN-D4": -14.2, "LC-ωPBE-D3(BJ)": -18.6, "ωB97M-V in C-PCM": -18.4}}], "another_path": {"mechanism": "associative: the centre takes a new group, and the bond breaks afterwards", "points": ["the reactants' complex", {"point": "saddle 3", "what": "Between the two ends of its descents, Ge2–F6 forms, H10 moves from O7 to O1 and H15 moves from F6 to O7.", "unstable_mode_per_cm": "159i", "that_mode_mostly_changes": ["F6–H15", "Ge2–F6", "O7–H15", "O1–H10"], "free_energy_at_25_C_kJ_per_mol": {"ωB97M-V": 49.9, "PBE0-D3(BJ)": 52.0, "r²SCAN-D4": 41.1, "LC-ωPBE-D3(BJ)": 53.5, "ωB97M-V in C-PCM": 45.6}, "energy_without_thermal_terms_by_ωB97M-V_kJ_per_mol": -6.2, "centre": "Ge2", "centre's_charge": 1.41, "centre's_neighbours": [{"atoms": "Ge2–Ge5", "group": "GeH₃, which leaves", "length_ang": 2.435, "bond_order": 0.91, "charge": 0.33}, {"atoms": "Ge2–O1", "group": "OH", "length_ang": 1.799, "bond_order": 0.76, "charge": -0.83, "hydrogen_bonds_accepted": 1, "angle_from_the_leaving_atom": 125}, {"atoms": "Ge2–F3", "group": "F", "length_ang": 1.857, "bond_order": 0.5, "charge": -0.6, "hydrogen_bonds_accepted": 1, "angle_from_the_leaving_atom": 102}, {"atoms": "Ge2–F4", "group": "F", "length_ang": 1.787, "bond_order": 0.61, "charge": -0.59, "hydrogen_bonds_accepted": 0, "angle_from_the_leaving_atom": 123}, {"atoms": "Ge2–F6", "group": "F", "length_ang": 2.217, "bond_order": 0.24, "charge": -0.61, "hydrogen_bonds_accepted": 1, "angle_from_the_leaving_atom": 82}], "other_changing_bonds": [{"atoms": "O1–H10", "length_ang": 1.59, "bond_order": 0.16}, {"atoms": "F6–H15", "length_ang": 1.258, "bond_order": 0.31}, {"atoms": "O7–H10", "length_ang": 1.021, "bond_order": 0.66}, {"atoms": "O7–H15", "length_ang": 1.116, "bond_order": 0.51}], "other_imaginary_modes_counted_as_real_per_cm": ["11i"]}, {"point": "intermediate 2", "what": "an adduct", "molecules": "Ge₂H₅OF₃ + 3 H₂O", "free_energy_at_25_C_kJ_per_mol": {"ωB97M-V": 13.7, "PBE0-D3(BJ)": 19.6, "r²SCAN-D4": 12.0, "LC-ωPBE-D3(BJ)": 18.2, "ωB97M-V in C-PCM": 12.1}, "energy_without_thermal_terms_by_ωB97M-V_kJ_per_mol": -42.4, "centre": "Ge2", "centre's_charge": 1.45, "centre's_neighbours": [{"atoms": "Ge2–Ge5", "group": "GeH₃, which leaves", "length_ang": 2.448, "bond_order": 0.9, "charge": 0.3}, {"atoms": "Ge2–O1", "group": "OH₂", "length_ang": 2.091, "bond_order": 0.37, "charge": -0.72, "hydrogen_bonds_accepted": 0, "angle_from_the_leaving_atom": 93}, {"atoms": "Ge2–F3", "group": "F", "length_ang": 1.848, "bond_order": 0.52, "charge": -0.64, "hydrogen_bonds_accepted": 0, "angle_from_the_leaving_atom": 97}, {"atoms": "Ge2–F4", "group": "F", "length_ang": 1.804, "bond_order": 0.57, "charge": -0.57, "hydrogen_bonds_accepted": 1, "angle_from_the_leaving_atom": 124}, {"atoms": "Ge2–F6", "group": "F", "length_ang": 1.784, "bond_order": 0.61, "charge": -0.58, "hydrogen_bonds_accepted": 0, "angle_from_the_leaving_atom": 129}]}, {"point": "saddle 4", "what": "Between the two ends of its descents, Ge2–Ge5 breaks, H14 moves from O9 to O8, H17 moves from O8 to Ge5 and H20 moves from O1 to O9.", "unstable_mode_per_cm": "1161i", "that_mode_mostly_changes": ["O8–H17", "Ge5–H17"], "free_energy_at_25_C_kJ_per_mol": {"ωB97M-V": 205.7, "PBE0-D3(BJ)": 200.8, "r²SCAN-D4": 177.6, "LC-ωPBE-D3(BJ)": 206.6, "ωB97M-V in C-PCM": 204.4}, "energy_without_thermal_terms_by_ωB97M-V_kJ_per_mol": 155.2, "centre": "Ge2", "centre's_charge": 1.63, "centre's_neighbours": [{"atoms": "Ge2–Ge5", "group": "GeH₄, which leaves", "length_ang": 2.711, "bond_order": 0.4, "charge": 0.44}, {"atoms": "Ge2–O1", "group": "OH", "length_ang": 1.778, "bond_order": 0.77, "charge": -0.84, "hydrogen_bonds_accepted": 1, "angle_from_the_leaving_atom": 144}, {"atoms": "Ge2–F3", "group": "F", "length_ang": 1.782, "bond_order": 0.6, "charge": -0.58, "hydrogen_bonds_accepted": 0, "angle_from_the_leaving_atom": 104}, {"atoms": "Ge2–F4", "group": "F", "length_ang": 1.832, "bond_order": 0.51, "charge": -0.62, "hydrogen_bonds_accepted": 0, "angle_from_the_leaving_atom": 86}, {"atoms": "Ge2–F6", "group": "F", "length_ang": 1.838, "bond_order": 0.51, "charge": -0.62, "hydrogen_bonds_accepted": 0, "angle_from_the_leaving_atom": 84}], "other_changing_bonds": [{"atoms": "Ge5–H17", "length_ang": 1.841, "bond_order": 0.41}, {"atoms": "O8–H17", "length_ang": 1.469, "bond_order": 0.2}]}, "the products' complex"], "barrier_at_25_C_kJ_per_mol": {"ωB97M-V": 205.7, "PBE0-D3(BJ)": 200.8, "r²SCAN-D4": 177.6, "LC-ωPBE-D3(BJ)": 206.6, "ωB97M-V in C-PCM": 204.4}}, "net_reaction": {"about": "That bond's reaction with the neutral reagent, between separate molecules in the continuum with no explicit water, each at 1 mol/L but for water, which is pure. Against eight measured equilibria, ωB97M-V's net reactions are 28 kJ/mol (109%) too favourable for the four in which HF replaces a borate's OH, and 6 (47%) off on average for the rest. Against the NBS tables (Wagman et al., J. Phys. Chem. Ref. Data 11, Suppl. 2, 1982), ωB97M-V in SMD hydrates a lone HF 14 kJ/mol (43%) too weakly, and a water 4 kJ/mol (16%) too strongly, which by itself makes the side with HF too high.", "smiles": "F + [OH][Ge]([F])([F])[GeH3] >> [GeH4] + [OH][Ge]([F])([F])[F]", "free_energy_at_25_C_kJ_per_mol": {"ωB97M-V": 10.1, "PBE0-D3(BJ)": 18.7, "r²SCAN-D4": 3.8, "LC-ωPBE-D3(BJ)": 9.7, "CCSD(T)": 13.0, "ωB97M-V in C-PCM": 2.4}, "energy_without_thermal_terms_by_ωB97M-V_kJ_per_mol": 17.6}, "other_saddles_or_held_points": {"about": "These are the structures' own B3LYP-D4 energies, with no thermal terms, above the reactants' complex. None is on the paths above.", "list": [{"between": ["the reactants' complex", "the products' complex"], "is_a_saddle": true, "energy_kJ_per_mol": 202.9, "changing_bonds_ang": ["Ge–Ge 2.70", "Ge–F 1.86", "Ge–H 1.85", "O–H 1.45"]}]}, "starts_in_the_search": 7190, "series": ["Ge–GeH₃, with OH or F on the centre, in which what changes is the number of F groups on the centre", "Ge(OH)F₂–GeH₃ with each etchant"], "structures_ang": {"the separate cluster": ["O 1.326 1.806 -0.366", "Ge -0.164 0.902 0.010", "F -1.287 1.692 -1.122", "F -0.738 1.671 1.516", "Ge -0.301 -1.542 0.032", "H 2.131 1.296 -0.172", "H 0.726 -1.995 1.072", "H -1.746 -1.860 0.423", "H 0.052 -1.972 -1.394"], "the reactants' complex": ["O -0.809 1.231 -0.630", "Ge -0.239 -0.068 -1.700", "F -1.101 -1.532 -1.107", "F -1.234 0.205 -3.148", "Ge 2.154 -0.448 -2.055", "F 1.070 -0.677 2.346", "O -1.076 -1.547 1.711", "O 1.173 1.753 1.093", "O -2.597 0.643 1.398", "H -0.076 1.500 -0.002", "H 2.268 -1.281 -3.333", "H 2.615 -1.192 -0.800", "H 2.759 0.952 -2.182", "H -1.021 -1.813 0.773", "H 0.146 -1.064 2.072", "H -2.083 0.907 0.598", "H 1.231 0.894 1.567", "H 2.020 1.842 0.628", "H -1.706 -0.772 1.692", "H -3.496 0.468 1.079"], "saddle 1": ["O -1.768 -0.368 0.031", "Ge -0.400 -1.533 0.126", "F -1.051 -2.377 1.588", "F 0.908 -0.701 1.013", "Ge 0.228 -3.245 -1.493", "F 0.358 -0.136 -1.643", "O 0.680 2.788 1.173", "O -1.596 1.575 2.007", "O 1.539 1.806 -1.055", "H -1.680 0.166 -0.776", "H 1.728 -3.060 -1.740", "H -0.610 -2.973 -2.745", "H -0.097 -4.601 -0.855", "H -0.159 2.363 1.498", "H 0.951 0.818 -1.341", "H 2.474 1.584 -0.911", "H -1.459 1.123 2.854", "H -1.712 0.849 1.349", "H 0.479 3.734 1.095", "H 1.189 2.189 -0.174"], "intermediate 1": ["O -0.164 -0.655 1.366", "Ge 0.413 -1.167 -0.295", "F 1.522 0.402 -0.268", "F -0.558 -0.312 -1.570", "Ge 2.302 -2.595 -0.876", "F -0.904 -2.511 -0.301", "O -2.697 1.224 -0.781", "O 0.699 2.837 0.362", "O -1.326 1.645 1.351", "H -0.783 -1.324 1.706", "H 1.832 -4.055 -0.917", "H 2.808 -2.136 -2.251", "H 3.381 -2.385 0.195", "H -0.552 2.238 1.015", "H -2.049 0.611 -1.190", "H -3.502 0.699 -0.649", "H 1.301 3.246 1.004", "H 1.125 1.982 0.100", "H -1.959 1.533 0.551", "H -0.889 0.723 1.449"], "saddle 2": ["O 0.420 1.044 -1.750", "Ge -1.019 0.815 -0.713", "F -2.316 1.966 -1.094", "F -1.731 -0.415 -1.856", "Ge -2.120 -0.779 1.227", "F -0.430 1.961 0.624", "O 1.860 -1.354 -1.798", "O 0.831 -1.235 0.717", "O 1.861 1.015 1.838", "H 1.037 1.686 -1.361", "H -1.535 -0.510 2.611", "H -3.339 0.079 0.879", "H -2.216 -2.233 0.777", "H 1.247 -1.389 -0.173", "H 1.339 -0.491 1.134", "H 1.380 -0.518 -1.988", "H -0.497 -0.538 0.417", "H 1.453 -2.018 -2.376", "H 2.658 1.381 1.425", "H 1.119 1.532 1.461"], "the products' complex": ["O 0.349 -0.907 1.601", "Ge -1.313 -1.379 1.052", "F -0.619 -2.624 -0.102", "F -2.004 -0.190 2.243", "Ge 1.921 -0.144 -1.775", "F -2.157 -2.690 1.907", "O -2.145 -0.501 -0.279", "O 0.699 1.615 1.311", "O -1.171 2.052 -0.265", "H 1.025 -1.400 1.105", "H 2.352 1.227 -1.225", "H 2.333 -1.245 -0.782", "H 2.617 -0.390 -3.126", "H 0.397 -0.165 -1.969", "H -1.962 -0.930 -1.132", "H -1.589 1.156 -0.361", "H 0.636 0.599 1.465", "H 1.552 1.789 0.873", "H -0.081 1.846 0.609", "H -0.840 2.281 -1.149"], "saddle 3": ["O -0.042 -0.990 -0.096", "Ge -0.017 0.755 -0.534", "F 1.308 1.240 0.674", "F -1.261 1.582 0.446", "Ge 0.861 1.670 -2.613", "F -1.748 0.280 -1.835", "O -2.034 -1.988 -1.306", "O 1.103 0.849 3.352", "O 0.352 -1.634 2.472", "H -1.201 -1.874 -0.728", "H -0.131 2.748 -3.062", "H 2.249 2.251 -2.313", "H 0.925 0.498 -3.598", "H 0.123 -1.186 0.874", "H -2.028 -0.936 -1.677", "H -1.807 -2.590 -2.038", "H 1.250 1.112 2.418", "H 1.978 0.889 3.769", "H 0.611 -0.788 2.916", "H -0.489 -1.889 2.880"], "intermediate 2": ["O 1.232 0.484 0.220", "Ge 0.399 -0.552 -1.394", "F -0.118 -1.711 -2.736", "F -0.069 -1.792 -0.170", "Ge -1.034 1.327 -2.032", "F 2.110 -0.857 -1.794", "O -0.728 1.442 1.725", "O 2.791 -1.035 1.772", "O -2.196 -0.850 1.421", "H 0.527 0.882 0.816", "H -0.472 2.597 -1.388", "H -1.012 1.383 -3.563", "H -2.424 0.970 -1.492", "H -2.978 -0.753 0.857", "H -1.361 0.685 1.641", "H -1.154 2.183 1.267", "H 3.709 -1.060 1.455", "H 2.495 -1.959 1.734", "H 1.823 -0.076 0.801", "H -1.539 -1.307 0.859"], "saddle 4": ["O 0.535 1.125 -1.114", "Ge -1.020 0.725 -0.351", "F -2.247 1.974 -0.686", "F -1.599 -0.232 -1.803", "Ge -2.329 -1.128 1.134", "F -0.670 1.503 1.276", "O 2.424 2.344 0.405", "O 0.528 -1.853 0.467", "O 1.845 -1.185 -1.738", "H 1.165 1.592 -0.503", "H -1.799 -1.271 2.559", "H -3.441 -0.081 0.996", "H -2.618 -2.426 0.383", "H 1.060 -1.695 -0.373", "H 1.503 -1.597 -2.546", "H 2.661 1.801 1.174", "H -0.636 -0.958 0.432", "H 2.137 3.189 0.786", "H 1.083 -1.533 1.199", "H 1.419 -0.294 -1.697"]}, "run_times": ["search by a learned potential (OrbMol-v2) plus a model of solvation, 2 runs (11 to 20 atoms): 238 to 926 s each on 16 vCPUs (AMD EPYC).", "convergence of saddles, with the descents to their ends, by B3LYP-D4 in C-PCM water, in PySCF, 5 runs (20 atoms): 422 to 955 s each on 8 vCPUs (AMD EPYC, Intel Xeon).", "relaxation of the lowest candidates by B3LYP-D4 in C-PCM water, in PySCF, 5 runs (20 atoms): 157 to 416 s each on 8 vCPUs (AMD EPYC, Intel Xeon).", "vibrations by B3LYP-D4 in C-PCM water, in PySCF, 8 runs (20 atoms): 351 to 613 s each on 16 vCPUs (AMD EPYC, Intel Xeon).", "def2-TZVPD single points in PySCF, in four functionals in SMD water, and in ωB97M-V also in C-PCM and a vacuum, 14 runs (2 to 20 atoms): 11 to 587 s each on 4 vCPUs (AMD EPYC, Intel Xeon).", "search by a learned potential (OrbMol-v2) plus a model of solvation, 4 runs (2 to 9 atoms): 11 to 168 s each on 4 vCPUs (AMD EPYC).", "relaxation of the lowest candidates by B3LYP-D4 in C-PCM water, in PySCF, 5 runs (2 to 11 atoms): 12 to 259 s each on 4 vCPUs (AMD EPYC).", "vibrations by B3LYP-D4 in C-PCM water, in PySCF, 5 runs (2 to 11 atoms): 7 to 174 s each on 4 vCPUs (AMD EPYC)."]}